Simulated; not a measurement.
{"material": "amorphous Ge₀.₈B₀.₂O₁.₉ on 4H-SiC", "family": "amorphous insulators on GaN and silicon carbide", "design": {"channel": "4H-SiC", "host": "Ge", "guest": "B", "share": 0.2, "nitrogen": 0}, "what": "one periodic stack of amorphous Ge₀.₈B₀.₂O₁.₉ and 4H-SiC(0001), with two interfaces", "formula": "B8C120Ge32H24O88Si120", "method": "Quenched from the melt with the learned potential PET-MAD, and partly relaxed in r²SCAN with the channel's inner planes held. The barriers use this stack's line-up, HSE06 edges for the channel, and dielectric-dependent PBE0 edges for the vibrating glass. The channel is two mirrored halves, whose backs are capped with hydrogen and face each other across a gap.", "check_against_measurements": {"summary": "Barriers for holes were compared with 18 photoemission values from three groups, mostly of simple oxides on GaN. A change of insulator within one group's values was 0.63 eV off, against 1.03 eV for predicting no change, but among the metal oxides alone it was hardly better than predicting no change. Barriers for electrons failed the same check (1.6 eV off, no better than no change), and oxynitrides, the interface's own dipole and the other properties are unchecked.", "properties": {"barrier for holes": {"bar": "missed, with an error in a change of 0.63 eV, where 0.5 was allowed and predicting no change gives 1.03", "least_change_taken_as_resolved": "0.65 eV"}}, "failed": {"barrier for electrons": "an error in a change of 1.63 eV, against a bar of 0.50 and 1.60 for predicting no change"}}, "known_limit": "Against 12 measured cases on GaN and SiC, ten of this method's conduction edges were within about 0.8 eV, as often high as low. MgO's was about 3 eV too low, and that of an oxide of Al and Ti 1.5 eV too high. So a change in the barrier for electrons between insulators was no better than predicting none.", "caveats": ["By our own rule, a cell is partly crystallised if its cations' strongest Bragg peak is over half a perfect crystal's. Glassy ones have 0.15 to 0.4 of it, and some lie between.", "The hybrid's gaps of these glasses can miss those of real films by about 2 eV either way. Silica's is 9.9 eV against a measured 8.9 (Afanas'ev and Stesmans, 2000), and MgO's barriers on GaN are 2.3 eV for holes and 0.1 for electrons, against a measured 1.2 and 2.8 (Supardan and colleagues, 2019)."], "quench_ps": 14.7, "partly_crystallised": false, "strongest_bragg_peak_of_the_cations": 0.16, "barriers_ev": {"electrons": 0.66, "holes": 3.532}, "r2scan_gap_at_one_k_point_ev": 0.025, "largest_force_left_ev_angstrom": 0.073, "structure_from_learned_potential": {"lattice_angstrom": [[9.228, 5.328, 0.0], [-9.228, 5.328, 0.0], [0.0, 0.0, 48.364]], "sites_fractional": [["Si", 0.9973, 0.5018, 0.5649], ["Si", 0.1676, 0.8356, 0.5668], ["Si", 0.0007, 0.0034, 0.5675], ["Si", 0.166, 0.3421, 0.5675], ["Si", 0.3316, 0.6674, 0.5673], ["Si", 0.3306, 0.1667, 0.5661], ["Si", 0.4947, 0.4951, 0.5655], ["Si", 0.6622, 0.8273, 0.5684], ["Si", 0.5011, 0.0089, 0.5676], ["Si", 0.6686, 0.3361, 0.5668], ["Si", 0.8278, 0.672, 0.5678], ["Si", 0.8334, 0.1759, 0.569], ["C", 0.1661, 0.6681, 0.5535], ["C", 0.3328, 0.0016, 0.5532], ["C", 0.1657, 0.172, 0.5544], ["C", 0.3329, 0.5033, 0.553], ["C", 0.4993, 0.8371, 0.5559], ["C", 0.5, 0.3314, 0.5533], ["C", 0.6621, 0.6647, 0.5531], ["C", 0.8305, 0.0022, 0.5563], ["C", 0.6681, 0.1704, 0.5536], ["C", 0.832, 0.5058, 0.5541], ["C", 0.9989, 0.8354, 0.5544], ["C", 0.998, 0.3353, 0.5531], ["Si", 0.1668, 0.6669, 0.5146], ["Si", 0.3334, 0.0002, 0.5146], ["Si", 0.1663, 0.1678, 0.5151], ["Si", 0.3331, 0.5007, 0.5145], ["Si", 0.5001, 0.834, 0.5156], ["Si", 0.5002, 0.3327, 0.5145], ["Si", 0.6659, 0.6664, 0.5146], ["Si", 0.8325, 0.0007, 0.5159], ["Si", 0.6671, 0.1672, 0.5149], ["Si", 0.8328, 0.5012, 0.5148], ["Si", 0.9997, 0.8336, 0.5151], ["Si", 0.9994, 0.333, 0.5146], ["C", 0.1667, 0.5, 0.5017], ["C", 0.3333, 0.8333, 0.5017], ["C", 0.1667, 1.0, 0.5017], ["C", 0.3333, 0.3333, 0.5017], ["C", 0.5, 0.6667, 0.5017], ["C", 0.5, 0.1667, 0.5017], ["C", 0.6667, 0.5, 0.5017], ["C", 0.8333, 0.8333, 0.5017], ["C", 0.6667, 1.0, 0.5017], ["C", 0.8333, 0.3333, 0.5017], ["C", 0.0, 0.6667, 0.5017], ["C", 0.0, 0.1667, 0.5017], ["Si", 0.1667, 0.5, 0.4625], ["Si", 0.3333, 0.8333, 0.4625], ["Si", 0.1667, 1.0, 0.4625], ["Si", 0.3333, 0.3333, 0.4625], ["Si", 0.5, 0.6667, 0.4625], ["Si", 0.5, 0.1667, 0.4625], ["Si", 0.6667, 0.5, 0.4625], ["Si", 0.8333, 0.8333, 0.4625], ["Si", 0.6667, 1.0, 0.4625], ["Si", 0.8333, 0.3333, 0.4625], ["Si", 0.0, 0.6667, 0.4625], ["Si", 0.0, 0.1667, 0.4625], ["C", 0.1667, 0.6667, 0.4495], ["C", 0.3333, 0.0, 0.4495], ["C", 0.1667, 0.1667, 0.4495], ["C", 0.3333, 0.5, 0.4495], ["C", 0.5, 0.8333, 0.4495], ["C", 0.5, 0.3333, 0.4495], ["C", 0.6667, 0.6667, 0.4495], ["C", 0.8333, 0.0, 0.4495], ["C", 0.6667, 0.1667, 0.4495], ["C", 0.8333, 0.5, 0.4495], ["C", 0.0, 0.8333, 0.4495], ["C", 0.0, 0.3333, 0.4495], ["Si", 0.1667, 0.6667, 0.4104], ["Si", 0.3333, 0.0, 0.4104], ["Si", 0.1667, 0.1667, 0.4104], ["Si", 0.3333, 0.5, 0.4104], ["Si", 0.5, 0.8333, 0.4104], ["Si", 0.5, 0.3333, 0.4104], ["Si", 0.6667, 0.6667, 0.4104], ["Si", 0.8333, 0.0, 0.4104], ["Si", 0.6667, 0.1667, 0.4104], ["Si", 0.8333, 0.5, 0.4104], ["Si", 0.0, 0.8333, 0.4104], ["Si", 0.0, 0.3333, 0.4104], ["C", 1.0, 0.5, 0.3975], ["C", 0.1667, 0.8333, 0.3975], ["C", 0.0, 0.0, 0.3975], ["C", 0.1667, 0.3333, 0.3975], ["C", 0.3333, 0.6667, 0.3975], ["C", 0.3333, 0.1667, 0.3975], ["C", 0.5, 0.5, 0.3975], ["C", 0.6667, 0.8333, 0.3975], ["C", 0.5, 1.0, 0.3975], ["C", 0.6667, 0.3333, 0.3975], ["C", 0.8333, 0.6667, 0.3975], ["C", 0.8333, 0.1667, 0.3975], ["Si", 1.0, 0.5, 0.3584], ["Si", 0.1667, 0.8333, 0.3584], ["Si", 0.0, 0.0, 0.3584], ["Si", 0.1667, 0.3333, 0.3584], ["Si", 0.3333, 0.6667, 0.3584], ["Si", 0.3333, 0.1667, 0.3584], ["Si", 0.5, 0.5, 0.3584], ["Si", 0.6667, 0.8333, 0.3584], ["Si", 0.5, 1.0, 0.3584], ["Si", 0.6667, 0.3333, 0.3584], ["Si", 0.8333, 0.6667, 0.3584], ["Si", 0.8333, 0.1667, 0.3584], ["C", 0.1667, 0.6667, 0.3453], ["C", 0.3333, 0.0, 0.3453], ["C", 0.1667, 0.1667, 0.3453], ["C", 0.3333, 0.5, 0.3453], ["C", 0.5, 0.8333, 0.3453], ["C", 0.5, 0.3333, 0.3453], ["C", 0.6667, 0.6667, 0.3453], ["C", 0.8333, 0.0, 0.3453], ["C", 0.6667, 0.1667, 0.3453], ["C", 0.8333, 0.5, 0.3453], ["C", 0.0, 0.8333, 0.3453], ["C", 0.0, 0.3333, 0.3453], ["H", 0.1667, 0.6667, 0.3232], ["H", 0.3333, 0.0, 0.3232], ["H", 0.1667, 0.1667, 0.3232], ["H", 0.3333, 0.5, 0.3232], ["H", 0.5, 0.8333, 0.3232], ["H", 0.5, 0.3333, 0.3232], ["H", 0.6667, 0.6667, 0.3232], ["H", 0.8333, 0.0, 0.3232], ["H", 0.6667, 0.1667, 0.3232], ["H", 0.8333, 0.5, 0.3232], ["H", 0.0, 0.8333, 0.3232], ["H", 0.0, 0.3333, 0.3232], ["Si", 0.0002, 0.5072, 0.9992], ["Si", 0.1668, 0.8392, 0.9988], ["Si", 0.9945, 0.9987, 0.9989], ["Si", 0.167, 0.3342, 0.9992], ["Si", 0.3328, 0.6693, 0.0003], ["Si", 0.3326, 0.1743, 0.9993], ["Si", 0.4985, 0.5004, 0.0005], ["Si", 0.6631, 0.8349, 0.0011], ["Si", 0.5002, 0.0041, 0.0002], ["Si", 0.6643, 0.3343, 0.001], ["Si", 0.8279, 0.6698, 0.9997], ["Si", 0.8309, 0.1688, 0.0003], ["C", 0.1665, 0.6718, 0.0128], ["C", 0.333, 0.0046, 0.0123], ["C", 0.1612, 0.165, 0.0128], ["C", 0.3316, 0.5015, 0.0134], ["C", 0.4983, 0.8366, 0.0134], ["C", 0.4998, 0.3356, 0.0141], ["C", 0.6634, 0.6682, 0.0139], ["C", 0.8318, 0.0024, 0.0133], ["C", 0.666, 0.1686, 0.0143], ["C", 0.8318, 0.504, 0.0125], ["C", 0.998, 0.8345, 0.0126], ["C", 0.9999, 0.3375, 0.0119], ["Si", 0.1665, 0.6677, 0.0517], ["Si", 0.3332, 0.0009, 0.0514], ["Si", 0.1653, 0.166, 0.0516], ["Si", 0.3329, 0.5001, 0.0519], ["Si", 0.4997, 0.8339, 0.0521], ["Si", 0.4998, 0.3335, 0.0522], ["Si", 0.6661, 0.6666, 0.0522], ["Si", 0.8336, 0.0007, 0.052], ["Si", 0.6664, 0.1667, 0.0524], ["Si", 0.8332, 0.501, 0.0517], ["Si", 1.0, 0.8337, 0.0516], ["Si", 0.0003, 0.3342, 0.0514], ["C", 0.1667, 0.5, 0.065], ["C", 0.3333, 0.8333, 0.065], ["C", 0.1667, 1.0, 0.065], ["C", 0.3333, 0.3333, 0.065], ["C", 0.5, 0.6667, 0.065], ["C", 0.5, 0.1667, 0.065], ["C", 0.6667, 0.5, 0.065], ["C", 0.8333, 0.8333, 0.065], ["C", 0.6667, 1.0, 0.065], ["C", 0.8333, 0.3333, 0.065], ["C", 0.0, 0.6667, 0.065], ["C", 0.0, 0.1667, 0.065], ["Si", 0.1667, 0.5, 0.1041], ["Si", 0.3333, 0.8333, 0.1041], ["Si", 0.1667, 1.0, 0.1041], ["Si", 0.3333, 0.3333, 0.1041], ["Si", 0.5, 0.6667, 0.1041], ["Si", 0.5, 0.1667, 0.1041], ["Si", 0.6667, 0.5, 0.1041], ["Si", 0.8333, 0.8333, 0.1041], ["Si", 0.6667, 1.0, 0.1041], ["Si", 0.8333, 0.3333, 0.1041], ["Si", 0.0, 0.6667, 0.1041], ["Si", 0.0, 0.1667, 0.1041], ["C", 0.1667, 0.6667, 0.1172], ["C", 0.3333, 0.0, 0.1172], ["C", 0.1667, 0.1667, 0.1172], ["C", 0.3333, 0.5, 0.1172], ["C", 0.5, 0.8333, 0.1172], ["C", 0.5, 0.3333, 0.1172], ["C", 0.6667, 0.6667, 0.1172], ["C", 0.8333, 0.0, 0.1172], ["C", 0.6667, 0.1667, 0.1172], ["C", 0.8333, 0.5, 0.1172], ["C", 0.0, 0.8333, 0.1172], ["C", 0.0, 0.3333, 0.1172], ["Si", 0.1667, 0.6667, 0.1562], ["Si", 0.3333, 0.0, 0.1562], ["Si", 0.1667, 0.1667, 0.1562], ["Si", 0.3333, 0.5, 0.1562], ["Si", 0.5, 0.8333, 0.1562], ["Si", 0.5, 0.3333, 0.1562], ["Si", 0.6667, 0.6667, 0.1562], ["Si", 0.8333, 0.0, 0.1562], ["Si", 0.6667, 0.1667, 0.1562], ["Si", 0.8333, 0.5, 0.1562], ["Si", 0.0, 0.8333, 0.1562], ["Si", 0.0, 0.3333, 0.1562], ["C", 1.0, 0.5, 0.1691], ["C", 0.1667, 0.8333, 0.1691], ["C", 0.0, 0.0, 0.1691], ["C", 0.1667, 0.3333, 0.1691], ["C", 0.3333, 0.6667, 0.1691], ["C", 0.3333, 0.1667, 0.1691], ["C", 0.5, 0.5, 0.1691], ["C", 0.6667, 0.8333, 0.1691], ["C", 0.5, 1.0, 0.1691], ["C", 0.6667, 0.3333, 0.1691], ["C", 0.8333, 0.6667, 0.1691], ["C", 0.8333, 0.1667, 0.1691], ["Si", 1.0, 0.5, 0.2082], ["Si", 0.1667, 0.8333, 0.2082], ["Si", 0.0, 0.0, 0.2082], ["Si", 0.1667, 0.3333, 0.2082], ["Si", 0.3333, 0.6667, 0.2082], ["Si", 0.3333, 0.1667, 0.2082], ["Si", 0.5, 0.5, 0.2082], ["Si", 0.6667, 0.8333, 0.2082], ["Si", 0.5, 1.0, 0.2082], ["Si", 0.6667, 0.3333, 0.2082], ["Si", 0.8333, 0.6667, 0.2082], ["Si", 0.8333, 0.1667, 0.2082], ["C", 0.1667, 0.6667, 0.2213], ["C", 0.3333, 0.0, 0.2213], ["C", 0.1667, 0.1667, 0.2213], ["C", 0.3333, 0.5, 0.2213], ["C", 0.5, 0.8333, 0.2213], ["C", 0.5, 0.3333, 0.2213], ["C", 0.6667, 0.6667, 0.2213], ["C", 0.8333, 0.0, 0.2213], ["C", 0.6667, 0.1667, 0.2213], ["C", 0.8333, 0.5, 0.2213], ["C", 0.0, 0.8333, 0.2213], ["C", 0.0, 0.3333, 0.2213], ["H", 0.1667, 0.6667, 0.2434], ["H", 0.3333, 0.0, 0.2434], ["H", 0.1667, 0.1667, 0.2434], ["H", 0.3333, 0.5, 0.2434], ["H", 0.5, 0.8333, 0.2434], ["H", 0.5, 0.3333, 0.2434], ["H", 0.6667, 0.6667, 0.2434], ["H", 0.8333, 0.0, 0.2434], ["H", 0.6667, 0.1667, 0.2434], ["H", 0.8333, 0.5, 0.2434], ["H", 0.0, 0.8333, 0.2434], ["H", 0.0, 0.3333, 0.2434], ["Ge", 0.9754, 0.6696, 0.7568], ["O", 0.0197, 0.2352, 0.7456], ["O", 0.0582, 0.8342, 0.6424], ["Ge", 0.8092, 0.8291, 0.9498], ["O", 0.4101, 0.8983, 0.8397], ["O", 0.847, 0.4876, 0.6442], ["O", 0.117, 0.3196, 0.6916], ["O", 0.5099, 0.0378, 0.6011], ["O", 0.9391, 0.1875, 0.8476], ["Ge", 0.0956, 0.5442, 0.8003], ["O", 0.5361, 0.3928, 0.8445], ["O", 0.2254, 0.7134, 0.8133], ["Ge", 0.9913, 0.9547, 0.6347], ["Ge", 0.2018, 0.7039, 0.7095], ["Ge", 0.7805, 0.7802, 0.7524], ["Ge", 0.6183, 0.7974, 0.895], ["O", 0.4901, 0.8013, 0.9171], ["O", 0.6796, 0.3413, 0.6006], ["O", 0.6709, 0.0096, 0.8117], ["B", 0.3019, 0.7592, 0.8376], ["Ge", 0.1676, 0.292, 0.7234], ["O", 0.6665, 0.3227, 0.9675], ["Ge", 0.1479, 0.3009, 0.657], ["O", 0.268, 0.6722, 0.8607], ["O", 0.1651, 0.4403, 0.788], ["O", 0.7765, 0.8394, 0.9152], ["O", 0.5883, 0.5169, 0.6911], ["O", 0.5606, 0.6222, 0.883], ["O", 0.1799, 0.8426, 0.5997], ["O", 0.8138, 0.6801, 0.9662], ["O", 0.0722, 0.1116, 0.6544], ["O", 0.1239, 0.6611, 0.7436], ["O", 0.1507, 0.685, 0.6386], ["Ge", 0.3198, 0.4466, 0.7739], ["O", 0.9696, 0.9771, 0.965], ["O", 0.166, 0.3697, 0.6004], ["O", 0.7415, 0.1071, 0.7669], ["O", 0.3688, 0.2853, 0.9171], ["O", 0.6527, 0.791, 0.6015], ["Ge", 0.4205, 0.1051, 0.6223], ["O", 0.8357, 0.943, 0.7345], ["O", 0.495, 0.4932, 0.9673], ["O", 0.6308, 0.7925, 0.6833], ["O", 0.372, 0.1215, 0.8751], ["O", 0.8166, 0.1669, 0.9665], ["O", 0.4084, 0.0771, 0.7519], ["O", 0.3016, 0.4549, 0.7384], ["Ge", 0.5964, 0.0023, 0.8443], ["O", 0.6347, 0.1793, 0.8516], ["Ge", 0.2527, 0.1259, 0.8998], ["B", 0.5952, 0.677, 0.8001], ["O", 0.7333, 0.2087, 0.6522], ["Ge", 0.5022, 0.534, 0.8511], ["O", 0.551, 0.3714, 0.7426], ["O", 0.3404, 0.6633, 0.7047], ["O", 0.0725, 0.4067, 0.6456], ["O", 0.3345, 0.4055, 0.6512], ["O", 0.216, 0.9877, 0.9238], ["Ge", 0.6714, 0.4679, 0.7163], ["O", 0.3422, 0.497, 0.9251], ["O", 0.1725, 0.853, 0.9654], ["O", 0.3251, 0.1598, 0.5998], ["Ge", 0.1552, 0.5274, 0.6175], ["Ge", 0.9795, 0.6463, 0.66], ["O", 0.1803, 0.3354, 0.966], ["O", 0.7219, 0.762, 0.7871], ["Ge", 0.3416, 0.3599, 0.9473], ["O", 0.5372, 0.9172, 0.7289], ["O", 0.3125, 0.4451, 0.8472], ["Ge", 0.1827, 0.4829, 0.8603], ["Ge", 0.7144, 0.2287, 0.6875], ["B", 0.1347, 0.8683, 0.9384], ["Ge", 0.6658, 0.1711, 0.9522], ["O", 0.5151, 0.018, 0.9664], ["O", 0.8008, 0.6098, 0.739], ["O", 0.3384, 0.6845, 0.9675], ["O", 0.625, 0.6016, 0.6384], ["O", 0.473, 0.4678, 0.5984], ["O", 0.496, 0.2677, 0.6426], ["O", 0.5983, 0.6863, 0.7371], ["Ge", 0.527, 0.76, 0.7136], ["O", 0.1852, 0.6469, 0.919], ["O", 0.3351, 0.2013, 0.967], ["O", 0.8054, 0.8351, 0.6402], ["O", 0.2705, 0.8899, 0.7071], ["O", 0.8724, 0.4374, 0.9174], ["O", 0.0105, 0.0107, 0.6009], ["Ge", 0.0139, 0.5871, 0.9324], ["O", 0.7969, 0.1477, 0.7057], ["O", 0.101, 0.1162, 0.8852], ["O", 0.3283, 0.2859, 0.7793], ["O", 0.6033, 0.6767, 0.8286], ["B", 0.7252, 0.7328, 0.6168], ["O", 0.5291, 0.1408, 0.6962], ["Ge", 0.3402, 0.6518, 0.932], ["O", 0.0108, 0.7496, 0.9279], ["B", 0.7384, 0.342, 0.9079], ["O", 0.6695, 0.1978, 0.9172], ["O", 0.0903, 0.383, 0.8882], ["O", 0.6666, 0.8341, 0.9676], ["B", 0.7602, 0.1222, 0.7947], ["O", 0.8374, 0.2047, 0.6026], ["O", 0.6614, 0.9329, 0.8702], ["Ge", 0.9688, 0.1804, 0.8863], ["Ge", 0.4776, 0.4166, 0.632], ["O", 0.2453, 0.1801, 0.724], ["O", 0.9932, 0.4968, 0.5992], ["O", 0.3135, 0.9525, 0.6418], ["Ge", 0.8095, 0.3324, 0.6235], ["O", 0.8656, 0.2538, 0.8055], ["O", 0.6684, 0.3809, 0.8899], ["O", 0.8116, 0.688, 0.6012], ["O", 0.3171, 0.6591, 0.6013], ["B", 0.1897, 0.8335, 0.6288], ["Ge", 0.4401, 0.0069, 0.721], ["Ge", 0.7002, 0.6824, 0.6718], ["O", 0.9685, 0.8262, 0.7629], ["B", 0.9401, 0.2807, 0.8296], ["O", 0.7762, 0.3966, 0.704], ["Ge", 0.3797, 0.225, 0.7492], ["Ge", 0.5417, 0.2623, 0.8654], ["O", 0.4608, 0.5987, 0.7885], ["Ge", 0.8398, 0.107, 0.7379], ["O", 0.8672, 0.6981, 0.6806], ["O", 0.004, 0.5219, 0.9662], ["O", 0.0361, 0.4367, 0.8336], ["O", 0.0513, 0.6075, 0.6895], ["O", 0.9543, 0.5621, 0.7868]]}, "structure_after_r2scan": {"lattice_angstrom": [[9.228, 5.328, 0.0], [-9.228, 5.328, 0.0], [0.0, 0.0, 48.364]], "sites_fractional": [["Si", 0.9999, 0.4987, 0.565], ["Si", 0.1691, 0.8316, 0.5666], ["Si", 0.0023, 0.9997, 0.5676], ["Si", 0.1677, 0.3378, 0.5668], ["Si", 0.333, 0.664, 0.5671], ["Si", 0.3324, 0.1634, 0.5661], ["Si", 0.4966, 0.4921, 0.5656], ["Si", 0.6646, 0.824, 0.5687], ["Si", 0.5026, 0.0051, 0.5671], ["Si", 0.6709, 0.3329, 0.5667], ["Si", 0.8302, 0.6683, 0.5672], ["Si", 0.8352, 0.1719, 0.5682], ["C", 0.1672, 0.665, 0.5532], ["C", 0.3334, 0.9981, 0.5531], ["C", 0.1667, 0.1679, 0.5544], ["C", 0.3347, 0.5001, 0.5528], ["C", 0.5011, 0.8337, 0.5559], ["C", 0.5013, 0.3283, 0.5534], ["C", 0.6631, 0.6615, 0.553], ["C", 0.8318, 0.9984, 0.5562], ["C", 0.669, 0.1668, 0.5532], ["C", 0.8338, 0.5024, 0.5541], ["C", 0.0005, 0.8324, 0.5542], ["C", 0.9993, 0.332, 0.5527], ["Si", 0.1671, 0.6665, 0.5146], ["Si", 0.3338, 1.0, 0.5146], ["Si", 0.1668, 0.1673, 0.5151], ["Si", 0.3337, 0.5005, 0.5145], ["Si", 0.5006, 0.8335, 0.5156], ["Si", 0.5008, 0.3324, 0.5146], ["Si", 0.6661, 0.666, 0.5146], ["Si", 0.833, 0.0001, 0.5158], ["Si", 0.6675, 0.167, 0.5147], ["Si", 0.8334, 0.5009, 0.5148], ["Si", 0.0003, 0.8333, 0.5151], ["Si", 0.9999, 0.3328, 0.5145], ["C", 0.1667, 0.5, 0.5017], ["C", 0.3333, 0.8333, 0.5017], ["C", 0.1667, 1.0, 0.5017], ["C", 0.3333, 0.3333, 0.5017], ["C", 0.5, 0.6667, 0.5017], ["C", 0.5, 0.1667, 0.5017], ["C", 0.6667, 0.5, 0.5017], ["C", 0.8333, 0.8333, 0.5017], ["C", 0.6667, 1.0, 0.5017], ["C", 0.8333, 0.3333, 0.5017], ["C", 0.0, 0.6667, 0.5017], ["C", 0.0, 0.1667, 0.5017], ["Si", 0.1667, 0.5, 0.4625], ["Si", 0.3333, 0.8333, 0.4625], ["Si", 0.1667, 1.0, 0.4625], ["Si", 0.3333, 0.3333, 0.4625], ["Si", 0.5, 0.6667, 0.4625], ["Si", 0.5, 0.1667, 0.4625], ["Si", 0.6667, 0.5, 0.4625], ["Si", 0.8333, 0.8333, 0.4625], ["Si", 0.6667, 1.0, 0.4625], ["Si", 0.8333, 0.3333, 0.4625], ["Si", 0.0, 0.6667, 0.4625], ["Si", 0.0, 0.1667, 0.4625], ["C", 0.1667, 0.6667, 0.4495], ["C", 0.3333, 0.0, 0.4495], ["C", 0.1667, 0.1667, 0.4495], ["C", 0.3333, 0.5, 0.4495], ["C", 0.5, 0.8333, 0.4495], ["C", 0.5, 0.3333, 0.4495], ["C", 0.6667, 0.6667, 0.4495], ["C", 0.8333, 0.0, 0.4495], ["C", 0.6667, 0.1667, 0.4495], ["C", 0.8333, 0.5, 0.4495], ["C", 0.0, 0.8333, 0.4495], ["C", 0.0, 0.3333, 0.4495], ["Si", 0.1667, 0.6667, 0.4104], ["Si", 0.3333, 0.0, 0.4104], ["Si", 0.1667, 0.1667, 0.4104], ["Si", 0.3333, 0.5, 0.4104], ["Si", 0.5, 0.8333, 0.4104], ["Si", 0.5, 0.3333, 0.4104], ["Si", 0.6667, 0.6667, 0.4104], ["Si", 0.8333, 0.0, 0.4104], ["Si", 0.6667, 0.1667, 0.4104], ["Si", 0.8333, 0.5, 0.4104], ["Si", 0.0, 0.8333, 0.4104], ["Si", 0.0, 0.3333, 0.4104], ["C", 1.0, 0.5, 0.3975], ["C", 0.1667, 0.8333, 0.3975], ["C", 0.0, 0.0, 0.3975], ["C", 0.1667, 0.3333, 0.3975], ["C", 0.3333, 0.6667, 0.3975], ["C", 0.3333, 0.1667, 0.3975], ["C", 0.5, 0.5, 0.3975], ["C", 0.6667, 0.8333, 0.3975], ["C", 0.5, 1.0, 0.3975], ["C", 0.6667, 0.3333, 0.3975], ["C", 0.8333, 0.6667, 0.3975], ["C", 0.8333, 0.1667, 0.3975], ["Si", 1.0, 0.5, 0.3584], ["Si", 0.1667, 0.8333, 0.3584], ["Si", 0.0, 0.0, 0.3584], ["Si", 0.1667, 0.3333, 0.3584], ["Si", 0.3333, 0.6667, 0.3584], ["Si", 0.3333, 0.1667, 0.3584], ["Si", 0.5, 0.5, 0.3584], ["Si", 0.6667, 0.8333, 0.3584], ["Si", 0.5, 1.0, 0.3584], ["Si", 0.6667, 0.3333, 0.3584], ["Si", 0.8333, 0.6667, 0.3584], ["Si", 0.8333, 0.1667, 0.3584], ["C", 0.1667, 0.6667, 0.3453], ["C", 0.3333, 0.0, 0.3453], ["C", 0.1667, 0.1667, 0.3453], ["C", 0.3333, 0.5, 0.3453], ["C", 0.5, 0.8333, 0.3453], ["C", 0.5, 0.3333, 0.3453], ["C", 0.6667, 0.6667, 0.3453], ["C", 0.8333, 0.0, 0.3453], ["C", 0.6667, 0.1667, 0.3453], ["C", 0.8333, 0.5, 0.3453], ["C", 0.0, 0.8333, 0.3453], ["C", 0.0, 0.3333, 0.3453], ["H", 0.1667, 0.6667, 0.3232], ["H", 0.3333, 0.0, 0.3232], ["H", 0.1667, 0.1667, 0.3232], ["H", 0.3333, 0.5, 0.3232], ["H", 0.5, 0.8333, 0.3232], ["H", 0.5, 0.3333, 0.3232], ["H", 0.6667, 0.6667, 0.3232], ["H", 0.8333, 0.0, 0.3232], ["H", 0.6667, 0.1667, 0.3232], ["H", 0.8333, 0.5, 0.3232], ["H", 0.0, 0.8333, 0.3232], ["H", 0.0, 0.3333, 0.3232], ["Si", 0.001, 0.5037, 0.9995], ["Si", 0.1671, 0.8355, 0.9995], ["Si", 0.9967, 0.9979, 0.999], ["Si", 0.1683, 0.3333, 0.9988], ["Si", 0.3338, 0.6673, 1.0], ["Si", 0.3333, 0.1717, 0.9992], ["Si", 0.4996, 0.4989, 0.0001], ["Si", 0.6639, 0.8333, 0.0009], ["Si", 0.5001, 0.0018, 0.0001], ["Si", 0.6656, 0.3334, 0.0007], ["Si", 0.83, 0.6678, 0.9999], ["Si", 0.8328, 0.1671, 0.0003], ["C", 0.1672, 0.6687, 0.0127], ["C", 0.3329, 0.0024, 0.0121], ["C", 0.1627, 0.1643, 0.0125], ["C", 0.3326, 0.5001, 0.013], ["C", 0.4986, 0.8345, 0.013], ["C", 0.5003, 0.3337, 0.0136], ["C", 0.6643, 0.6664, 0.0134], ["C", 0.8326, 0.0005, 0.013], ["C", 0.6665, 0.167, 0.0138], ["C", 0.8327, 0.5018, 0.0123], ["C", 0.9992, 0.833, 0.0126], ["C", 0.0009, 0.335, 0.0118], ["Si", 0.1669, 0.6672, 0.0517], ["Si", 0.3335, 0.0009, 0.0515], ["Si", 0.1657, 0.166, 0.0515], ["Si", 0.3333, 0.5001, 0.0517], ["Si", 0.5, 0.8337, 0.052], ["Si", 0.5002, 0.3334, 0.0521], ["Si", 0.6662, 0.6664, 0.0521], ["Si", 0.8338, 0.0005, 0.0519], ["Si", 0.6666, 0.1667, 0.0522], ["Si", 0.8334, 0.5008, 0.0517], ["Si", 0.0002, 0.8336, 0.0517], ["Si", 0.0008, 0.3338, 0.0514], ["C", 0.1667, 0.5, 0.065], ["C", 0.3333, 0.8333, 0.065], ["C", 0.1667, 1.0, 0.065], ["C", 0.3333, 0.3333, 0.065], ["C", 0.5, 0.6667, 0.065], ["C", 0.5, 0.1667, 0.065], ["C", 0.6667, 0.5, 0.065], ["C", 0.8333, 0.8333, 0.065], ["C", 0.6667, 1.0, 0.065], ["C", 0.8333, 0.3333, 0.065], ["C", 0.0, 0.6667, 0.065], ["C", 0.0, 0.1667, 0.065], ["Si", 0.1667, 0.5, 0.1041], ["Si", 0.3333, 0.8333, 0.1041], ["Si", 0.1667, 1.0, 0.1041], ["Si", 0.3333, 0.3333, 0.1041], ["Si", 0.5, 0.6667, 0.1041], ["Si", 0.5, 0.1667, 0.1041], ["Si", 0.6667, 0.5, 0.1041], ["Si", 0.8333, 0.8333, 0.1041], ["Si", 0.6667, 1.0, 0.1041], ["Si", 0.8333, 0.3333, 0.1041], ["Si", 0.0, 0.6667, 0.1041], ["Si", 0.0, 0.1667, 0.1041], ["C", 0.1667, 0.6667, 0.1172], ["C", 0.3333, 0.0, 0.1172], ["C", 0.1667, 0.1667, 0.1172], ["C", 0.3333, 0.5, 0.1172], ["C", 0.5, 0.8333, 0.1172], ["C", 0.5, 0.3333, 0.1172], ["C", 0.6667, 0.6667, 0.1172], ["C", 0.8333, 0.0, 0.1172], ["C", 0.6667, 0.1667, 0.1172], ["C", 0.8333, 0.5, 0.1172], ["C", 0.0, 0.8333, 0.1172], ["C", 0.0, 0.3333, 0.1172], ["Si", 0.1667, 0.6667, 0.1562], ["Si", 0.3333, 0.0, 0.1562], ["Si", 0.1667, 0.1667, 0.1562], ["Si", 0.3333, 0.5, 0.1562], ["Si", 0.5, 0.8333, 0.1562], ["Si", 0.5, 0.3333, 0.1562], ["Si", 0.6667, 0.6667, 0.1562], ["Si", 0.8333, 0.0, 0.1562], ["Si", 0.6667, 0.1667, 0.1562], ["Si", 0.8333, 0.5, 0.1562], ["Si", 0.0, 0.8333, 0.1562], ["Si", 0.0, 0.3333, 0.1562], ["C", 1.0, 0.5, 0.1691], ["C", 0.1667, 0.8333, 0.1691], ["C", 0.0, 0.0, 0.1691], ["C", 0.1667, 0.3333, 0.1691], ["C", 0.3333, 0.6667, 0.1691], ["C", 0.3333, 0.1667, 0.1691], ["C", 0.5, 0.5, 0.1691], ["C", 0.6667, 0.8333, 0.1691], ["C", 0.5, 1.0, 0.1691], ["C", 0.6667, 0.3333, 0.1691], ["C", 0.8333, 0.6667, 0.1691], ["C", 0.8333, 0.1667, 0.1691], ["Si", 1.0, 0.5, 0.2082], ["Si", 0.1667, 0.8333, 0.2082], ["Si", 0.0, 0.0, 0.2082], ["Si", 0.1667, 0.3333, 0.2082], ["Si", 0.3333, 0.6667, 0.2082], ["Si", 0.3333, 0.1667, 0.2082], ["Si", 0.5, 0.5, 0.2082], ["Si", 0.6667, 0.8333, 0.2082], ["Si", 0.5, 1.0, 0.2082], ["Si", 0.6667, 0.3333, 0.2082], ["Si", 0.8333, 0.6667, 0.2082], ["Si", 0.8333, 0.1667, 0.2082], ["C", 0.1667, 0.6667, 0.2213], ["C", 0.3333, 0.0, 0.2213], ["C", 0.1667, 0.1667, 0.2213], ["C", 0.3333, 0.5, 0.2213], ["C", 0.5, 0.8333, 0.2213], ["C", 0.5, 0.3333, 0.2213], ["C", 0.6667, 0.6667, 0.2213], ["C", 0.8333, 0.0, 0.2213], ["C", 0.6667, 0.1667, 0.2213], ["C", 0.8333, 0.5, 0.2213], ["C", 0.0, 0.8333, 0.2213], ["C", 0.0, 0.3333, 0.2213], ["H", 0.1667, 0.6667, 0.2434], ["H", 0.3333, 0.0, 0.2434], ["H", 0.1667, 0.1667, 0.2434], ["H", 0.3333, 0.5, 0.2434], ["H", 0.5, 0.8333, 0.2434], ["H", 0.5, 0.3333, 0.2434], ["H", 0.6667, 0.6667, 0.2434], ["H", 0.8333, 0.0, 0.2434], ["H", 0.6667, 0.1667, 0.2434], ["H", 0.8333, 0.5, 0.2434], ["H", 0.0, 0.8333, 0.2434], ["H", 0.0, 0.3333, 0.2434], ["Ge", 0.9815, 0.6216, 0.7577], ["O", 0.0305, 0.1933, 0.7449], ["O", 0.0593, 0.82, 0.6416], ["Ge", 0.8136, 0.8262, 0.9511], ["O", 0.4156, 0.8612, 0.8409], ["O", 0.8506, 0.4719, 0.6441], ["O", 0.1324, 0.3066, 0.6924], ["O", 0.5116, 0.0314, 0.6006], ["O", 0.9477, 0.1385, 0.8471], ["Ge", 0.1155, 0.5003, 0.8012], ["O", 0.5467, 0.3737, 0.8431], ["O", 0.2443, 0.6704, 0.8136], ["Ge", 0.9953, 0.9427, 0.6347], ["Ge", 0.2063, 0.6577, 0.7087], ["Ge", 0.7867, 0.7363, 0.7542], ["Ge", 0.6251, 0.7799, 0.8958], ["O", 0.4892, 0.785, 0.9149], ["O", 0.6835, 0.3353, 0.6006], ["O", 0.6728, 0.9788, 0.8117], ["B", 0.3108, 0.721, 0.8387], ["Ge", 0.1796, 0.2582, 0.7227], ["O", 0.6681, 0.3209, 0.9668], ["Ge", 0.1567, 0.2896, 0.6574], ["O", 0.2687, 0.6362, 0.8624], ["O", 0.1982, 0.4042, 0.7914], ["O", 0.7855, 0.8341, 0.9157], ["O", 0.6031, 0.4785, 0.691], ["O", 0.5816, 0.6095, 0.8827], ["O", 0.1829, 0.8337, 0.5994], ["O", 0.8193, 0.6768, 0.9659], ["O", 0.0776, 0.1003, 0.6542], ["O", 0.1319, 0.6233, 0.7429], ["O", 0.1549, 0.6738, 0.6385], ["Ge", 0.3348, 0.3857, 0.775], ["O", 0.9744, 0.9764, 0.9647], ["O", 0.1681, 0.3615, 0.5998], ["O", 0.7529, 0.066, 0.7666], ["O", 0.3612, 0.2724, 0.9158], ["O", 0.6588, 0.7863, 0.6017], ["Ge", 0.4195, 0.0927, 0.6221], ["O", 0.8472, 0.8989, 0.7355], ["O", 0.4955, 0.4883, 0.9666], ["O", 0.6341, 0.7523, 0.6846], ["O", 0.3838, 0.1053, 0.875], ["O", 0.819, 0.1638, 0.9663], ["O", 0.4015, 0.0192, 0.7492], ["O", 0.3143, 0.4126, 0.7402], ["Ge", 0.601, 0.9746, 0.8444], ["O", 0.6367, 0.1528, 0.8492], ["Ge", 0.2686, 0.1044, 0.901], ["B", 0.6, 0.6279, 0.8006], ["O", 0.7453, 0.1897, 0.652], ["Ge", 0.5091, 0.5103, 0.8524], ["O", 0.5502, 0.3162, 0.7414], ["O", 0.3437, 0.6133, 0.7054], ["O", 0.0839, 0.3971, 0.6459], ["O", 0.3412, 0.3904, 0.6505], ["O", 0.2361, 0.9675, 0.9239], ["Ge", 0.6772, 0.4235, 0.717], ["O", 0.3502, 0.4877, 0.9234], ["O", 0.1706, 0.8382, 0.9659], ["O", 0.3277, 0.154, 0.5999], ["Ge", 0.1597, 0.5155, 0.6172], ["Ge", 0.989, 0.6262, 0.6603], ["O", 0.1823, 0.3332, 0.9652], ["O", 0.7237, 0.7293, 0.7884], ["Ge", 0.3424, 0.351, 0.9474], ["O", 0.5436, 0.8716, 0.729], ["O", 0.3172, 0.4068, 0.8523], ["Ge", 0.1892, 0.4492, 0.8636], ["Ge", 0.7267, 0.1902, 0.6879], ["B", 0.142, 0.8518, 0.9388], ["Ge", 0.6674, 0.1675, 0.953], ["O", 0.5142, 0.0145, 0.966], ["O", 0.8056, 0.5615, 0.7404], ["O", 0.3397, 0.6795, 0.9667], ["O", 0.6324, 0.5829, 0.6389], ["O", 0.4759, 0.4635, 0.5985], ["O", 0.5039, 0.2547, 0.642], ["O", 0.6066, 0.6424, 0.7379], ["Ge", 0.5299, 0.7119, 0.7148], ["O", 0.1832, 0.6177, 0.9177], ["O", 0.3339, 0.1935, 0.9663], ["O", 0.8107, 0.8217, 0.6405], ["O", 0.2836, 0.8427, 0.7028], ["O", 0.8825, 0.427, 0.9158], ["O", 0.011, 0.0023, 0.601], ["Ge", 0.0181, 0.5731, 0.9328], ["O", 0.8073, 0.1031, 0.7051], ["O", 0.107, 0.07, 0.8841], ["O", 0.314, 0.211, 0.7769], ["O", 0.5764, 0.6498, 0.8279], ["B", 0.7345, 0.7302, 0.6166], ["O", 0.5401, 0.0961, 0.6952], ["Ge", 0.3431, 0.6389, 0.9322], ["O", 0.0209, 0.7373, 0.9267], ["B", 0.7477, 0.33, 0.9073], ["O", 0.6741, 0.1886, 0.9174], ["O", 0.0819, 0.3351, 0.8895], ["O", 0.6679, 0.8308, 0.967], ["B", 0.7706, 0.0828, 0.7944], ["O", 0.8392, 0.1971, 0.6018], ["O", 0.6776, 0.9177, 0.8705], ["Ge", 0.99, 0.1414, 0.8834], ["Ge", 0.4847, 0.4034, 0.6313], ["O", 0.2541, 0.1439, 0.7197], ["O", 0.9992, 0.49, 0.5992], ["O", 0.3145, 0.9409, 0.6415], ["Ge", 0.8078, 0.3169, 0.6237], ["O", 0.8872, 0.2108, 0.8048], ["O", 0.6844, 0.3663, 0.8871], ["O", 0.8152, 0.6817, 0.6006], ["O", 0.319, 0.6516, 0.6009], ["B", 0.1898, 0.8225, 0.6286], ["Ge", 0.4471, 0.958, 0.719], ["Ge", 0.7079, 0.6479, 0.6726], ["O", 0.9707, 0.7748, 0.7655], ["B", 0.9554, 0.2386, 0.8294], ["O", 0.7855, 0.355, 0.7051], ["Ge", 0.3772, 0.1683, 0.7464], ["Ge", 0.5534, 0.2429, 0.8644], ["O", 0.503, 0.5, 0.7884], ["Ge", 0.8505, 0.0632, 0.7376], ["O", 0.8804, 0.6787, 0.681], ["O", 0.0025, 0.5088, 0.9661], ["O", 0.0493, 0.3917, 0.8345], ["O", 0.0545, 0.5702, 0.6886], ["O", 0.9721, 0.5107, 0.7866]]}, "definitions": "The barrier for holes is the channel's valence edge less the insulator's, and that for electrons is the insulator's conduction edge less the channel's. By our own rule, the glass's valence edge passes over one filled level for every 20 anions, which in oxides usually puts it 0.2 to 0.7 eV under the highest, and with nitrogen can put it further. Its conduction edge passes over up to as many empty levels that are spread over fewer than ten atoms.", "run_times": ["r²SCAN and HSE06 on the channel's crystal (8 atoms): 8 s on 16 vCPUs (Intel Xeon).", "melt, quench and vibrations of the glass with PET-MAD, 6 runs (116 atoms): 2,607 to 2,742 s each on 4 vCPUs (AMD EPYC).", "r²SCAN relaxation of the glass in the DFT code, 6 runs (116 atoms): 144 to 982 s each on 16 vCPUs (AMD EPYC, Intel Xeon).", "levels of the glass in the DFT code, once with HSE06 and twice with dielectric-dependent PBE0, 6 runs (116 atoms): 396 to 903 s each on 16 vCPUs (AMD EPYC, Intel Xeon).", "melt and quench of the insulator on the channel with PET-MAD, 10 runs (296 atoms): 1,348 to 2,479 s each on 16 vCPUs (AMD EPYC).", "r²SCAN relaxation of the stack in the DFT code, 10 runs (392 atoms): 309 to 595 s each on 16 vCPUs (AMD EPYC, Intel Xeon)."]}